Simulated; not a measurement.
{"formula": "Pt2AuB", "space_group": "R3m", "property": "plasma frequency and Fermi velocity", "method": {"name": "r²SCAN", "program": "The DFT code and BoltzTraP2 26.3.1", "known_error": "In our tests on 28 metals, its plasma frequencies missed the measured ones by 13% in the median and were mostly too high, most of all in the magnets Fe and FeSn, at 1.7 and 2.6 times the measured."}, "notes": ["BoltzTraP2 interpolated the bands from 1030 irreducible k-points. The sums over the Fermi surface are at 300 K, without spin–orbit coupling. The plasma frequency is Drude's, unscreened. All electrons are taken to have one mean free path λ, which isn't calculated. Correlations that make electrons heavier are left out."], "structure": {"cell": {"a": 3.22, "c": 19.357}, "sites": [["Pt", "3a", 0, 0, 0], ["Pt", "3a", 0, 0, 0.2203], ["Au", "3a", 0, 0, 0.4435], ["B", "3a", 0, 0, 0.6114]], "relaxed_in": "r²SCAN", "starting_structure": "a calculated one from the Alexandria database"}, "values": {"plasma_frequency_eV": 5.09, "rms_fermi_velocity_1e5_m_per_s": 7.27, "resistivity_times_mean_free_path_1e-16_ohm_m2": 14.9, "lowest_plasma_frequency_eV": 4.4, "highest_plasma_frequency_eV": 6.24, "resistivity_times_mean_free_path_along_best_axis_1e-16_ohm_m2": 11.1, "resistivity_times_mean_free_path_along_worst_axis_1e-16_ohm_m2": 18.0}, "ground_state": {"method": "r²SCAN", "program": "dft", "energy_above_hull_meV_per_atom": 100, "magnetic_order": "none"}, "notes_on_the_results": {"notes": ["The plasma frequency is 4.40 eV in the ab plane and 6.24 along c, with a root mean square of 5.09. On their own k-mesh, these sums have 0.27 states per eV and atom at the Fermi level.", "The resistivity times λ is 18.0 × 10⁻¹⁶ Ω m² in the ab plane and 11.1 along c, with a harmonic mean of 14.9."]}, "run_times": {"this_property": ["r²SCAN single point with band energies, 4 runs (4 atoms, 800 k-points): from 16 s (bands at 144 k-points) to 29 s (bands at 320 k-points) on 4 vCPUs (Intel Xeon), summing to 93 s.", "r²SCAN single point with band energies (4 atoms, 800 k-points, bands at 1,030 k-points): 18 s on 16 vCPUs (Intel Xeon).", "BoltzTraP2, band interpolation and Boltzmann transport, 3 runs (4 atoms, 2 bands): from 6 s (396 irreducible k-points) to 11 s (1,030 irreducible k-points) on 4 vCPUs (AMD EPYC), summing to 24 s.", "Together these used 13 vCPU-minutes."]}}